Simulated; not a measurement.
{"formula": "Nb0.75Ta2.25B4", "space_group": "Immm", "property": "random alloy", "of": {"alloy": "(Nb1-xTax)3B4", "x": 0.75}, "method": {"name": "r²SCAN on a special quasirandom cell of 56 atoms, at 0 K and without the entropy of mixing", "program": "The DFT code, and icet 4.0 for the arrangement", "known_error": "We have no test on such alloys, and in our tests on eight alloys of two metals, the mixing energy missed the measured or fitted one by 17 meV per atom on average, and by 48 in Cu–Au."}, "notes": ["Neither end member was found to have moments, and the cell was calculated without spin.", "Nb is spread evenly over 2 kinds of site, though real atoms may prefer one.", "The formation energy is relative to bcc Ta, bcc Nb and α-rhombohedral B."], "values": {"mixing_energy_meV_per_atom": -1.8, "interaction_parameter_eV_per_shared_site": -0.022, "formation_energy_eV_per_atom": -0.831, "density_g_per_cm3": 11.93, "volume_Å3_per_atom": 10.34, "volume_above_vegards_law_percent": 0.0}, "structure": {"cell": {"a": 3.135, "b": 3.292, "c": 14.029}, "sites": [[{"Nb": 0.25, "Ta": 0.75}, "2a", 0, 0, 0], [{"Nb": 0.25, "Ta": 0.75}, "4j", 0.5, 0, 0.1851], ["B", "4i", 0, 0, 0.4359], ["B", "4j", 0.5, 0, 0.3668]], "relaxed_in": "r²SCAN", "starting_structure": "one between the relaxed Nb3B4 and Ta3B4, both begun in the structure of Nb3B4, which is a calculated one from the Materials Project"}, "ground_state": {"method": "r²SCAN", "program": "dft", "energy_above_hull_meV_per_atom": 9}, "notes_on_the_results": {"notes": ["Among measured and predicted phases the hull is of Ta11Nb4B20 (Immm) and Ta3B4 (Immm), and lies 11 meV per atom below the end members in this structure, from which the mixing energy is taken.", "The mixing energy takes the end members on the cell's own k-points, and would be −2.0 meV per atom with them on their usual meshes. In our tests on small cells of metals, the k-points left errors of up to 4 meV per atom in the mixing energy.", "The structure is the supercell's average, in Nb3B4's symmetry, and the atoms lie up to 0.01 Å from its sites. A learned potential took the relaxation's first steps, and DFT finished it."]}, "run_times": {"this_property": ["r²SCAN single point, 6 runs (7 atoms): from 5 s (480 k-points, light settings) to 35 s (1,440 k-points) on 4 vCPUs (AMD EPYC), summing to 75 s.", "r²SCAN relaxation (7 atoms, 512 k-points, 5 steps): 11 s on 4 vCPUs (AMD EPYC).", "r²SCAN relaxation (7 atoms, 1,296 k-points, 5 steps): 7 s on 16 vCPUs (AMD EPYC).", "r²SCAN single point with band energies (7 atoms, 640 k-points, bands at 512 k-points): 8 s on 16 vCPUs (AMD EPYC).", "The learned potential PET-MAD, first guess at the structure, which DFT may not use (7 atoms): 16 s on 4 vCPUs (AMD EPYC).", "r²SCAN single point, 6 runs (7 atoms): from 8 s (144 k-points, spin-polarised) to 41 s (1,440 k-points) on 4 vCPUs (Intel Xeon), summing to 1.8 min.", "r²SCAN single point (56 atoms, 180 k-points): 3.7 min on 16 vCPUs (Intel Xeon).", "r²SCAN relaxation (7 atoms, 512 k-points, 7 steps): 21 s on 4 vCPUs (Intel Xeon).", "r²SCAN relaxation, 2 runs (4 steps): 5 s (7 atoms, 1,296 k-points) and 1.9 min (56 atoms, 80 k-points) on 16 vCPUs.", "r²SCAN single point with band energies (7 atoms, 640 k-points, bands at 512 k-points): 10 s on 16 vCPUs (Intel Xeon).", "The learned potential PET-MAD, relaxations of the shaken end members, with the choice of their supercell (56 atoms): 25 s on 4 vCPUs (AMD EPYC).", "icet and the learned potential PET-MAD, search for a special quasirandom structure, and its relaxation to start DFT from (56 atoms): 23 s on 4 vCPUs (AMD EPYC).", "Together these used 1.9 vCPU-hours.", "Its runs, timed or not, include those on its pure end members."]}}